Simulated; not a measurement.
{"material": "amorphous Ge₆S₅₀Te₄₄", "nominal_atomic_percent": {"Ge": 6.0, "S": 50.0, "Te": 44.0}, "how_its_cells_were_made": "A learned potential (a NEP) cooled 6 melts of about 100 atoms (starting temperature 1200 K) at 0.7 K/ps, under 0.3 GPa, and another, PET-MAD, annealed them. VASP, in r²SCAN+rVV10 without spin, then relaxed each glass's atoms and volume at 0 K. The melts were cooled under a load, which was chosen to bring six trial glasses near their measured densities. So fast a quench leaves more disorder than a real glass has, and the composition may really crystallise or unmix.", "cell": "Number 3 of 6. One cell's values scatter about the glass's.", "atoms_in_the_cell": {"Ge": 6, "S": 50, "Te": 44}, "structure": {"method": "A learned potential's quench, last relaxed in r²SCAN+rVV10 by our DFT code.", "cubic_cell_side_angstrom": 14.575, "positions_angstrom": {"Ge": [[11.51, 11.63, 2.56], [1.65, 8.28, 3.92], [12.87, 8.55, 3.17], [12.34, 13.89, 0.22], [0.54, 6.73, 1.15], [6.4, 10.72, 0.38]], "S": [[8.75, 3.6, 2.1], [12.69, 2.58, 1.36], [0.97, 7.06, 5.56], [13.1, 12.33, 8.65], [0.66, 8.21, 14.05], [7.14, 0.76, 7.68], [6.29, 12.83, 11.26], [0.6, 4.69, 0.31], [4.41, 9.98, 14.21], [7.46, 6.08, 5.58], [13.23, 6.5, 2.31], [13.76, 14.19, 13.1], [2.89, 1.51, 8.78], [12.37, 8.3, 5.3], [10.92, 7.96, 13.13], [10.23, 2.84, 13.08], [11.39, 1.04, 1.41], [11.49, 1.59, 12.05], [10.6, 12.67, 14.12], [4.85, 4.34, 0.41], [10.87, 6.53, 11.71], [6.69, 9.5, 2.24], [11.43, 9.92, 10.38], [0.2, 9.72, 2.96], [7.74, 2.14, 1.09], [3.35, 9.68, 4.35], [5.53, 14.08, 7.78], [11.35, 9.5, 1.85], [9.8, 12.66, 1.46], [13.97, 1.85, 4.96], [6.06, 11.89, 5.06], [1.01, 9.91, 10.05], [9.63, 10.89, 10.53], [10.81, 4.75, 9.06], [7.72, 1.64, 10.66], [13.39, 12.57, 1.69], [14.27, 7.15, 12.6], [6.35, 12.93, 0.72], [11.36, 0.3, 6.48], [7.76, 0.91, 5.72], [3.41, 13.14, 2.88], [2.44, 6.94, 2.32], [8.04, 10.56, 13.47], [5.66, 9.1, 6.82], [0.19, 1.82, 10.57], [12.34, 13.6, 9.97], [9.25, 10.01, 7.14], [2.22, 8.63, 11.04], [11.47, 11.78, 4.71], [10.51, 5.37, 3.97]], "Te": [[3.7, 5.45, 6.04], [1.25, 0.58, 3.93], [2.21, 12.77, 11.2], [4.6, 9.07, 10.48], [8.06, 14.26, 12.0], [7.84, 10.85, 3.86], [5.13, 8.02, 12.99], [5.97, 6.28, 1.39], [5.39, 5.99, 9.15], [0.85, 2.69, 8.29], [5.32, 14.0, 4.04], [4.43, 14.39, 11.92], [9.2, 3.75, 7.58], [1.81, 5.19, 9.31], [10.85, 3.36, 5.38], [1.38, 1.3, 0.33], [2.18, 2.81, 2.49], [7.21, 5.33, 11.14], [13.41, 3.38, 11.7], [0.19, 12.18, 5.31], [5.7, 7.35, 4.93], [9.29, 12.07, 8.4], [7.55, 8.56, 8.13], [0.25, 4.14, 5.11], [0.6, 13.42, 7.73], [0.77, 12.29, 13.43], [3.71, 0.53, 6.5], [5.45, 2.46, 1.85], [10.09, 7.38, 5.2], [13.92, 6.66, 9.19], [12.78, 4.75, 7.17], [8.39, 8.2, 13.06], [8.61, 5.69, 0.73], [0.78, 8.79, 7.79], [2.86, 2.4, 12.94], [6.3, 2.98, 12.18], [4.03, 13.49, 0.4], [2.53, 10.97, 6.25], [9.56, 13.68, 5.27], [10.9, 0.79, 8.76], [11.68, 4.27, 14.39], [1.3, 5.12, 12.46], [5.5, 3.86, 7.27], [10.88, 7.74, 9.42]]}}, "density": {"method": "The volume that VASP's r²SCAN+rVV10 gave after the learned potential's quench.", "known_error": "It was about 4% under the measured density in 32 chalcogenide glasses and films.", "g_per_cm3": 4.1}, "thermal_conductivity": {"method": "Calculated by the harmonic theory of Allen and Feldman, in r²SCAN+rVV10 without spin, by our plane-wave PAW DFT code. That relaxed the cell's atoms again at its volume, to 0.003 eV/Å, and found its force constants by perturbation theory, at 300 eV and Γ. They were interpolated to 4×4×4 wavevectors. The long-ranged forces of the Born charges are left out in this cell, where the filled and empty levels at that k-point, which may be a defect's, lie within 0.5 eV, and the levels there are smeared by 0.05 eV. A mode's diffusivity sums its couplings to the others by the heat flux, and we gave that sum's delta function a Gaussian's standard deviation of 0.41 meV, which is four spacings of the lower half of the modes. The modes have Bose–Einstein statistics, and the structure is frozen at every temperature. Anharmonicity, the long free paths of sound waves, any electrons' heat and a film's interfaces are left out.", "known_error": "It usually reads low, and it failed its check on changes. For about 35 chalcogenide glasses and films at room temperature, it gave a median of about 0.75 of the measured value, and 0.6 to 1.15 for eight in ten. Most bulk selenides read about 0.7, as did Ge₂Sb₂Te₅, the best-measured film, while one laboratory's films and two Te-rich glasses mostly read high. It followed the changes among bulk Ge–Ga–Se glasses, but among like tellurides it did worse than assuming none. Other temperatures are unchecked, and many such glasses soften or crystallise below 600 K.", "at_300_k_w_per_m_k": 0.126, "along_x_y_and_z_at_300_k_w_per_m_k": [0.121, 0.128, 0.129], "by_temperature_w_per_m_k": {"100 K": 0.117, "150 K": 0.122, "200 K": 0.124, "250 K": 0.125, "300 K": 0.126, "400 K": 0.127, "500 K": 0.127, "600 K": 0.127}}, "run_times": ["r²SCAN+rVV10 relaxation, perturbation theory and Allen–Feldman sums in our DFT code (100 atoms): 1,025 s on 16 vCPUs (AMD EPYC)."]}